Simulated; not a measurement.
{"property": "capture of carriers at a defect's level", "host": "silicon", "formula": "Si", "space_group": "Fd-3m", "defect": "As on a site of Si next to an interstitial C", "symbol": "As_Si–C_i", "level": "(+1/0)", "method": "Every value is calculated by DFT, and not measured, in our plane-wave PAW DFT code. Each is under its method's name: the screened hybrid HSE06; DD-r²SCAN, which is r²SCAN with a share of 1/ε∞ = 0.089 of unscreened exact exchange; the middle-range hybrid HISS; or plain r²SCAN, whose gap is too narrow. The cell has 216 sites, on r²SCAN's lattice, with a shifted 2×2×2 k-mesh and smooth cutoffs centred on 390 eV (HSE06, DD-r²SCAN, HISS and r²SCAN). Each charge's start came from a search of many sites, shapes and spins in r²SCAN and HSE06, on an earlier build. HSE06 relaxed those starts. To find two states that a downhill path joins, one charge's structure is then given the other charge and relaxed. Each method relaxed both states at those spins, and followed each along the line through the minima, with closed shells kept unpolarised. Lower electronic states were searched for at both minima's structures, and not at the other points. The points take a looser SCF tolerance than the default, which moved a test's energy by under 0.2 meV. Where the carrier leaves its orbital on the defect, the difference of the two curves is extended as a straight line. Levels have Kumagai and Oba's correction (Phys. Rev. B 89, 195205), and count from that method's own band edges. Cross-sections follow Alkauskas, Yan and Van de Walle (Phys. Rev. B 90, 075202), on each method's anharmonic curves. All take HSE06's electron–phonon coupling with the bands within 26 meV of the edge, uncorrected for the cell's charge, and a point charge's Sommerfeld factor at HSE06's harmonic mean mass. That analysis is by our own code. There is no spin–orbit coupling, dispersion term, vibrational entropy or narrowing of the gap by vibrations.", "lab_check": {"result": "This kind missed most of the marks that were set before it was compared with measurements. Only its levels passed. The figures are HSE06's, mostly for Si, Ge and GaN, and no gate oxide or silicon nitride was checked.", "levels": "Passed in HSE06 and DD-r²SCAN, and missed in the other two. 55 of 57 were found, and missed by 0.13 eV on average (10% of the gap), and by up to 0.67. DD-r²SCAN's missed by 0.13, HISS's by 0.18 and r²SCAN's by 0.28. Differences within a host missed by 0.14 eV, which is 90% of their mean size, though those over 0.2 eV had the right sign in 93% of pairs. The only three in oxides (Ga₂O₃ and ZnO) were all about 0.4 eV too shallow (34 to 71% of their depth). HSE06's gaps of GaN and AlN are 8% too narrow, and the other hybrids' 5 to 16% too wide. Oxides' gaps may be further off.", "relaxation_energies": "Missed. 20 were too large by 0.17 eV on average (53% of the measured mean), as an offset and not a factor, and the other hybrids' were larger still. In GaN about 0.07 eV of that comes from how the measured ones are defined. Changes within a host were good to 28%, and those over 0.1 eV had the right sign in 96% of pairs. Ten phonon energies were 37% too low, largely as they leave out the ions beyond the cell.", "light": "Missed. All 16 energies were too low, by 0.45 eV on average (17%; DD-r²SCAN's missed by 12% and HISS's by 11%) and by up to 1.3 in ZnO, though changes over 0.2 eV within a host all had the right sign. Ten widths in GaN were within 11% on average, but their order was unreliable.", "cross_sections": "Missed badly. 30 of 44 got a value. The 16 that release under three times their relaxation energy were off by a median factor of 10, and by up to 10⁵. The other 14 were off by a median factor of about 6,000, and by up to 10¹⁰ or more, nearly all too low, as were all 7 at attractive centres.", "barriers": "Missed. The cross-sections' own had a value for only 11, which missed by 0.02 eV on average, or as much as their size. Of the 16 classical barriers on the curves, 8 were under 0.1 eV, and the rest were 0.12 to 2.3 eV. So a high barrier or a small cross-section here doesn't show that the real capture is slow."}, "known_error": "A random sample, of 69 levels of 25 defects, was repeated in HSE06 in a cell about twice as large, at one k-point. In gaps over 2 eV the levels moved by 0.3% of the gap on average, the relaxation energies by 1.5% of their mean and the barriers by 5% of theirs. In narrower gaps those were 1.3%, 7% and 27%, the last mostly in a few cases. Cross-sections typically moved under twofold, but at worst by over 10⁵ (in Ge). By the later, fuller set of those repeats, about one in nine distances between the minima, and one in seven Huang–Rhys factors, moved by 10% or more. Searching 26 crossings in all coordinates changed their barriers by about 20% of their mean, and lowered 5 by over 0.1 eV. In a small cell, VASP's HSE06 repeated 172 sums of the two relaxation energies to 0.3% of their mean in the wider gaps, and to 0.5% in the narrower. In one more it ended in another electronic state, and was 55% higher. A barrier that rests on an extended curve is rough. Searching 61 defects again, with three times the random moves, found a lower state at 7 of their 183 stable charges (4%).", "definitions": "Q is the mass-weighted distance along the straight line from the higher charge's minimum (x = 0) to the lower's (x = 1). A charge's relaxation energy is its energy at the other's structure above its own minimum. Its phonon energy is from the cell's curvature along Q about that minimum, and its Huang–Rhys factor counts the phonons in its relaxation. A barrier on the curves is the least classical energy at which the two states meet, with the carrier at its band's edge. Tunnelling or a crossing off the line can make a real activation energy far lower, and a repulsive centre's field adds to it. Marcus's is (released − λ)²/4λ, for the mean relaxation energy λ, where the two are within twofold. A capture is inverted if it releases more than the final charge's relaxation energy. Light's energies are vertical ones, between the level and that band's edge. They're given where they lie in the gap and both charges keep the carrier on the defect, and don't show that it glows. A width is at half height, for a Gaussian. It takes one vibration along the line for all those in the cell, and so is narrower than they would give wherever soft and stiff ones both take part. A cross-section is for direct capture by many phonons alone, into one final structure, and is the coefficient over √(3kT/m), with the density-of-states mass. It leaves out capture through excited or hydrogen-like states, other vibrations, Auger capture and light, so a real one can be far larger. The carrier is taken to be in its band, though many oxides trap holes by themselves. A host's atom between the sites, with an empty site beside it, has sometimes just swung aside by about 1 Å, with its bonds whole. A small v is a vacancy.", "notes_with_values_in_HSE06_unless_they_name_another_method": ["Some of these results are doubtful; see the notes after them."], "band_gap_eV": {"HSE06": 1.14, "DD-r²SCAN": 1.15, "HISS": 1.42, "r²SCAN": 0.77}, "level_above_valence_band_eV": {"HSE06": 0.75, "DD-r²SCAN": 0.68, "HISS": 0.97, "r²SCAN": 0.46}, "distance_between_the_minima_u½Å": {"HSE06": 1.51, "DD-r²SCAN": 1.5, "HISS": 1.36, "r²SCAN": 1.46}, "longest_move_of_an_atom_Å": {"HSE06": 0.25, "DD-r²SCAN": 0.25, "HISS": 0.22, "r²SCAN": 0.24}, "states": [{"charge": 1, "net_spin_μB": 0, "structure_in_HSE06": "One As lies on a 4-fold site of Si, with 4 Si at 2.39 to 2.42 Å. One C lies between the sites, with 3 Si at 1.74 to 1.82 Å. Those two atoms are 3.27 Å apart.", "relaxation_energy_eV": {"HSE06": 0.15, "DD-r²SCAN": 0.15, "HISS": 0.15, "r²SCAN": 0.13}, "phonon_energy_meV": {"HSE06": 23, "DD-r²SCAN": 24, "HISS": 26, "r²SCAN": 23}, "Huang_Rhys_factor": {"HSE06": 6.2, "DD-r²SCAN": 6.2, "HISS": 5.8, "r²SCAN": 5.6}}, {"charge": 0, "net_spin_μB": 1, "structure_in_HSE06": "One As lies on a 4-fold site of Si, with 4 Si at 2.39 to 2.42 Å. One C lies between the sites, with 3 Si at 1.77 to 1.81 Å. Those two atoms are 3.26 Å apart.", "relaxation_energy_eV": {"HSE06": 0.06, "DD-r²SCAN": 0.06, "HISS": 0.07, "r²SCAN": 0.05}, "phonon_energy_meV": {"HSE06": 19, "DD-r²SCAN": 20, "HISS": 21, "r²SCAN": 19}, "Huang_Rhys_factor": {"HSE06": 3.1, "DD-r²SCAN": 3.1, "HISS": 3.1, "r²SCAN": 2.7}}], "electron_capture": {"reaction": "As_Si–C_i(+1) + e⁻ → As_Si–C_i(0)", "centre": "attractive", "energy_released_eV": {"HSE06": 0.39, "DD-r²SCAN": 0.47, "HISS": 0.45, "r²SCAN": 0.32}, "barrier_on_the_curves_eV": {"HSE06": "not found, as the level stops moving", "DD-r²SCAN": "not found, as the level stops moving", "HISS": "not found, as the level stops moving", "r²SCAN": "not found, as the level stops moving"}, "emitted_light_eV": {"HSE06": 0.33, "DD-r²SCAN": 0.41, "HISS": 0.38, "r²SCAN": 0.27}, "its_width_at_0_K_eV": {"HSE06": 0.04, "DD-r²SCAN": 0.04, "HISS": 0.05, "r²SCAN": 0.03}, "absorbed_light_that_frees_the_carrier_eV": {"HSE06": 0.53, "DD-r²SCAN": 0.62, "HISS": 0.6, "r²SCAN": 0.45}, "no_cross_section": "The curves give none."}, "hole_capture": {"reaction": "As_Si–C_i(0) + h⁺ → As_Si–C_i(+1)", "centre": "neutral", "energy_released_eV": {"HSE06": 0.75, "DD-r²SCAN": 0.68, "HISS": 0.97, "r²SCAN": 0.46}, "barrier_rests_on_an_extended_curve_in": "HSE06, DD-r²SCAN, HISS and r²SCAN", "barrier_on_the_curves_eV": {"HSE06": "0.6 to 1.4, by where the extension begins", "DD-r²SCAN": "0.5 to 1.1, by where the extension begins", "HISS": 1.08, "r²SCAN": 0.21}, "emitted_light_eV": {"HSE06": 0.61, "DD-r²SCAN": 0.53, "HISS": 0.82, "r²SCAN": 0.33}, "its_width_at_0_K_eV": {"HSE06": 0.15, "DD-r²SCAN": 0.15, "HISS": 0.16, "r²SCAN": 0.13}, "absorbed_light_that_frees_the_carrier_eV": {"HSE06": 0.81, "DD-r²SCAN": 0.74, "HISS": 1.04, "r²SCAN": 0.51}, "direct_multiphonon_cross_section_at_300_K_cm²": {"HISS": "under 1e-24", "r²SCAN": 4.9e-18}, "in_HSE06": {"coupling_eV_per_u½Å": 0.0059, "coupling_taken_at": "As_Si–C_i(+1)", "Sommerfeld_factor_at_300_K": 1.0}}, "agreement_between_methods": {"the_level_lies": {"in the gap's upper half": "HSE06, DD-r²SCAN, HISS and r²SCAN"}, "the_electron's_capture_is": {"inverted": "HSE06, DD-r²SCAN, HISS and r²SCAN"}, "the_hole's_capture_is": {"inverted": "HSE06, DD-r²SCAN, HISS and r²SCAN"}, "range_of_λ_among_the_hybrids_as_percent_of_its_mean": 6}, "atoms_in_HSE06": {"orbital_that_takes_the_carrier": "By Löwdin's projections at x = 0.5 and one k-point, which can make like atoms differ, it has 46% on Si1 (mostly p), and 9% on the half of the atoms that is furthest from the defect.", "bonds_and_near_distances_that_change_most_Å_from_+1_to_0": ["Si1–C1 1.737 → 1.771", "Si9–Si3 2.465 → 2.442", "Si8–Si10 2.343 → 2.322", "Si9–Si12 2.414 → 2.433", "Si11–Si7 2.335 → 2.318", "Si3–C1 1.822 → 1.808"], "columns": "atom | place at x = 0, in Å from the defect's middle | move to x = 1, in Å | moments at x = 0 and 1, in μB", "nearest_atoms": ["C1 | 0.00 1.38 0.88 | -0.02 0.01 0.01 | 0.00 0.03", "As1 | 0.00 -1.38 -0.88 | 0.01 0.02 0.01 | 0.00 0.01", "Si1 | -0.03 1.42 2.61 | -0.17 0.17 0.02 | 0.00 0.34", "Si2 | 1.26 0.22 0.38 | -0.01 0.03 0.04 | 0.00 0.02", "Si3 | -1.20 2.65 0.35 | -0.01 -0.01 -0.02 | 0.00 0.04", "Si4 | 1.40 -2.75 -2.23 | -0.01 0.01 0.01 | 0.00 0.00", "Si5 | -1.38 -2.70 0.61 | 0.00 0.01 0.00 | 0.00 0.00", "Si6 | -1.41 0.06 -2.22 | 0.00 0.00 0.00 | 0.00 0.00", "Si7 | -1.47 -0.07 3.57 | 0.01 0.01 0.00 | 0.00 0.04", "Si8 | 1.44 2.90 3.55 | 0.01 -0.03 0.00 | 0.00 0.04", "Si9 | -2.56 3.98 1.92 | 0.03 -0.04 -0.01 | 0.00 0.05", "Si10 | 2.77 1.40 4.77 | 0.01 0.01 0.00 | 0.00 0.03", "Si11 | -2.79 1.42 4.79 | 0.00 -0.03 0.00 | 0.00 0.02", "Si12 | -3.99 5.40 0.59 | 0.01 -0.01 0.01 | 0.00 0.03"]}, "curves_in_HSE06": {"columns": "x | Q in u½Å | the cell's energy in eV above its own minimum, of As_Si–C_i(+1) | of As_Si–C_i(0). Brackets mark a point that the curve leaves out, as one charge's electrons are changing their state there or before it, and a dash one that wasn't obtained.", "points": ["-4.29 | -6.49 | 2.580 | –", "-3.07 | -4.65 | 1.377 | (1.086)", "-1.99 | -3.01 | 0.594 | (0.419)", "-0.97 | -1.46 | 0.142 | 0.155", "0.00 | 0.00 | 0.000 | 0.060", "0.25 | 0.38 | 0.009 | 0.038", "0.50 | 0.76 | 0.037 | 0.019", "0.75 | 1.13 | 0.083 | 0.005", "1.00 | 1.51 | 0.146 | 0.000", "2.21 | 3.35 | 0.688 | 0.194", "3.07 | 4.65 | (1.277) | 0.625", "4.02 | 6.08 | (2.097) | 1.412", "4.99 | 7.55 | – | 2.523"]}, "host_crystal": {"primitive_cell_Å": ["0.0000 2.7221 -2.7221", "-2.7221 -2.7221 0.0000", "0.0000 2.7221 2.7221"], "supercell_matrix": [[-3, -6, -3], [-3, 0, 3], [-3, 0, -3]], "nearest_image_Å": 16.3, "means_over_directions_in_HSE06": {"optical_permittivity": 11.22, "static_permittivity": 11.2}, "masses_of_one_band_and_valley_in_HSE06": {"electron": {"density_of_states": 0.32, "harmonic_mean": 0.26}, "hole": {"density_of_states": 0.57, "harmonic_mean": 0.22}}}, "notes_on_the_results": {"notes_with_values_in_HSE06_unless_they_name_another_method": ["This As_Si–C_i(0) lies 0.07 eV above the lowest that was found at that charge, and so is metastable. The level between the two charges' lowest states is at 0.68 eV from the valence band's edge.", "In HSE06, DD-r²SCAN, HISS and r²SCAN the level stops moving along the line before it reaches the conduction band. An excited state, which an extended curve may follow, or other motions could still take it there, so this doesn't show that electrons are captured slowly.", "In HSE06 and DD-r²SCAN the range of the hole's barrier includes an extension from a point at which two orbitals seem to mix, which tends to be too high."]}, "run_times": ["HSE06 relaxation and search for lower electronic states in our DFT code, 4 runs (217 atoms): 31 to 72 s each on one H200.", "HSE06 in our DFT code: both charges' relaxations, the points of both curves, and the searches for lower electronic states (217 atoms): 359 s on one H200.", "HSE06 relaxation of the perfect supercell, and band edges in the primitive cell, in our DFT code (216 atoms): 16 s on one H200.", "HSE06 electron–phonon couplings with the band edges in our DFT code (217 atoms): 309 s on one H200.", "DD-r²SCAN in our DFT code: both charges' relaxations, the points of both curves, and the searches for lower electronic states (217 atoms): 516 s on one H200.", "DD-r²SCAN relaxation of the perfect supercell, and band edges in the primitive cell, in our DFT code (216 atoms): 20 s on one H200.", "HISS in our DFT code: both charges' relaxations, the points of both curves, and the searches for lower electronic states (217 atoms): 393 s on one H200.", "HISS relaxation of the perfect supercell, and band edges in the primitive cell, in our DFT code (216 atoms): 29 s on one H200.", "r²SCAN in our DFT code: both charges' relaxations, the points of both curves, and the searches for lower electronic states (217 atoms): 2,972 s on 32 vCPUs (Intel Xeon).", "r²SCAN relaxation of the perfect supercell, and band edges in the primitive cell, in our DFT code (216 atoms): 44 s on 32 vCPUs (AMD EPYC)."]}